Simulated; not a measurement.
{"formula": "WN2", "space_group": "Fd-3m", "property": "point defect", "of": {"defect": "V on W's site"}, "method": {"name": "r²SCAN supercell at one k-point, searched from several starting structures in PBEsol, corrected for its size, and set against HSE06's band edges", "program": "VASP 6.6.1, with our DFT code for the band edges and the permittivity, and pydefect 0.10.1 for the correction", "known_error": "Twenty-nine levels of Ti to Cu, nearly all in tetrahedral semiconductors, were 0.2 eV from measured ones on average, but both in gaps of over 3.5 eV were 0.8 too high; formation energies were 0.5 eV off for Schottky and Frenkel pairs, nearly all in halides, and a like calculation of neutral oxygen vacancies was 0.8 eV off."}, "notes": ["Charges from +1 to −1 were calculated, in a supercell of 48 atoms whose images lie 12.0 Å apart. There, at one mean-value k-point, away from Γ, VASP relaxed twelve defect structures with PBEsol, and then, with r²SCAN, the best at each charge that the defect held. A relaxation stops, often at its first step in the second functional, once it is predicted to gain under 4 meV more in the first or 8 meV in the second, and that gain is counted. One that runs out of steps may have up to 50 meV left. The size correction (after Kumagai and Oba) uses a static permittivity of 24.", "Where V has a partly filled d or f shell, its levels are less sure, since r²SCAN misplaces such a shell."], "caution": "Some of these results are doubtful; see the notes after them.", "values": {"host_band_gap_eV": 1.38, "stable_charges": [0, -1], "transition_levels": [{"charges": "0/-1", "above_valence_band_eV": 0.57, "below_conduction_band_eV": 0.8}], "formation_energy_with_fermi_level_at_valence_band_top_eV": {"+1": 2.11, "0": 2.05, "-1": 2.62}, "formation_energy_with_fermi_level_in_mid_gap_eV": 1.93, "growth_for_these_energies": {"chemical_potentials_from_elements_at_0_K_eV": {"V": -2.71, "W": -1.4}, "in_equilibrium_with": ["the phases into which the crystal would decompose, in its place", "solid W₂N₃ from the Materials Project", "solid VN from the Materials Project"]}, "unpaired_electrons": {"0": 1, "-1": 0}}, "structure": {"origin_choice": 2, "cell": {"a": 8.504}, "sites": [["W", "8a", 0.125, 0.125, 0.125], ["N", "16c", 0, 0, 0]], "relaxed_in": "r²SCAN", "starting_structure": "a calculated one from the Materials Project"}, "ground_state": {"method": "r²SCAN", "program": "our DFT code", "energy_above_hull_meV_per_atom": 166, "magnetic_order": "none"}, "notes_on_the_results": {"notes": ["Aligned by the mean electrostatic potential, HSE06's valence-band top lies 0.37 eV below r²SCAN's, and its conduction-band bottom 0.14 eV above r²SCAN's, whose gap is 0.87 eV with the supercell's settings. These values leave out spin–orbit coupling, which narrows the ground state's gap by 0.05 eV. Unless it is said below, a deep level stays put while those edges move, so its depth changes by that edge's shift.", "No positive state was found to be stable in the gap (though the crossing (+1/0) lies only 0.07 eV inside the valence band).", "At a charge of −1, it has 4 N at 1.80 Å, where W had 4 N at 1.84 Å. At a charge of 0, with one unpaired electron and 62% of the atoms' spin on four N and one V, it has 4 N at 1.79 Å, where W had 4 N at 1.84 Å.", "By these energies the crystal can't form from N₂ at 1000 K and 1 bar (−1.03 eV for N), so, of the growths that its competing phases allow, the one that needs the least of that gas is taken, whether or not it is the best. These energies put the crystal 163 meV per atom above its competing phases of other formulas, so it is taken as level with them, which narrows the chemical potentials' range or fixes them.", "The following capture's numbers are only for information, and aren't settled, since its level may in truth be shallow. At a charge of 0 the defect can capture an electron from the conduction-band bottom, which frees 0.80 eV. The atoms then move, by 0.6 amu^½ Å in mass-weighted distance, and give 0.17 eV to phonons, so the emission peaks at 0.63 eV. Of that relaxation, 0.12 eV is the correction for the cell's size, mostly for the ions' polarisation beyond it. The motion and its forces are only those within the cell. They relax too little within the cell for the phonons' energy to be told from noise, but by a classical estimate the band is 0.22 eV wide at half its height at 300 K. As it came, that energy is 115 meV, for a Huang–Rhys factor of 1.5, which is only for information. The two states' parabolas cross 0.57 eV up, which is the classical barrier to capture without light. Any error in HSE06's gap passes into these energies.", "No growth is in equilibrium with so unstable a crystal. Its own atoms' chemical potentials are on average 0.16 eV higher than those that are used, and one element's may be many times that, which would shift the formation energies, but not the levels.", "At a charge of +1, where it isn't stable, the last carriers may be the band's own, which only so small a cell holds near the defect. The depth of the level (0/−1) is nearly all the valence-band top's move to HSE06's and the size correction, so it may in truth be shallow. Only the nearest neighbours are listed, so longer bonds may be left out.", "The remaining notes are on the crystal's structure and ground state.", "The crystal's relaxation moved far from the starting structure.", "The crystal's relaxation began in space group I-42d with 6 atoms in the primitive cell, and ended within 0.03 Å of the higher symmetry of space group Fd-3m.", "Another structure of this formula, one from the Materials Project in space group P6_3/mmc, lies 59 meV per atom below the crystal.", "At its size, the gap in r²SCAN is typically 20 to 40% too narrow, by our tests, and can be under half the real one."]}, "run_times": {"this_property": ["Our DFT code, r²SCAN single point (6 atoms, 6×6×6 k-mesh): 8 s on 4 vCPUs (AMD EPYC).", "Our DFT code, HSE06 single point with band energies (6 atoms, 5×5×5 k-mesh, bands at 1 k-point): 33 s on 16 vCPUs (AMD EPYC).", "Our DFT code, HSE06 single point (6 atoms, 5×5×5 k-mesh): 28 s on 16 vCPUs (AMD EPYC).", "Our DFT code, r²SCAN single point with band energies (6 atoms, 5×5×5 k-mesh, bands at 4 k-points): 5 s on 4 vCPUs (AMD EPYC).", "Our DFT code, r²SCAN DFPT Γ-point phonons, permittivity and Born charges with their ground state (6 atoms, 5×5×5 k-mesh, 8×8×8 k-mesh for the density and further k-points of its own for the field's response): 36 s on 16 vCPUs (AMD EPYC).", "pydefect, finite-size charge corrections, 16 runs: 2 to 3 s each on 4 vCPUs, summing to 36 s.", "Its runs, timed or not, include those on the perfect crystal, and any on an element, but not those behind its hull of competing phases."]}}